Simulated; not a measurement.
{"formula": "CaTaIr", "space_group": "P4/nmm", "property": "plasma frequency and Fermi velocity", "method": {"name": "r²SCAN", "program": "The DFT code and BoltzTraP2 26.3.1", "known_error": "In our tests on 28 metals, its plasma frequencies missed the measured ones by 13% in the median and were mostly too high, most of all in the magnets Fe and FeSn, at 1.7 and 2.6 times the measured."}, "notes": ["BoltzTraP2 interpolated the bands from 147 irreducible k-points. The sums over the Fermi surface are at 300 K, without spin–orbit coupling. The plasma frequency is Drude's, unscreened. All electrons are taken to have one mean free path λ, which isn't calculated. Correlations that make electrons heavier are left out."], "values": {"plasma_frequency_eV": 3.99, "rms_fermi_velocity_1e5_m_per_s": 4.99, "resistivity_times_mean_free_path_1e-16_ohm_m2": 16.0, "lowest_plasma_frequency_eV": 1.99, "highest_plasma_frequency_eV": 4.69, "resistivity_times_mean_free_path_along_best_axis_1e-16_ohm_m2": 11.7, "resistivity_times_mean_free_path_along_worst_axis_1e-16_ohm_m2": 62.6}, "structure": {"origin_choice": 2, "cell": {"a": 4.476, "c": 7.026}, "sites": [["Ca", "2c", 0.25, 0.25, 0.3629], ["Ta", "2a", 0.75, 0.25, 0], ["Ir", "2c", 0.25, 0.25, 0.8233]], "relaxed_in": "r²SCAN", "starting_structure": "a calculated one from the Alexandria database"}, "ground_state": {"method": "r²SCAN", "program": "dft", "energy_above_hull_meV_per_atom": 13, "magnetic_order": "none"}, "notes_on_the_results": {"notes": ["The plasma frequency is 4.69 eV in the ab plane and 1.99 along c, with a root mean square of 3.99. On their own k-mesh, these sums have 0.57 states per eV and atom at the Fermi level.", "The resistivity times λ is 11.7 × 10⁻¹⁶ Ω m² in the ab plane and 62.6 along c, with a harmonic mean of 16.0."]}, "run_times": {"this_property": ["r²SCAN single point with band energies, 2 runs (6 atoms, 300 k-points): 14 s (bands at 65 k-points) and 16 s (bands at 147 k-points) on 4 vCPUs (AMD EPYC).", "r²SCAN single point with band energies (6 atoms, 300 k-points, bands at 320 k-points): 12 s on 16 vCPUs (AMD EPYC).", "BoltzTraP2, band interpolation and Boltzmann transport, 2 runs (6 atoms, 4 bands): 4 s (65 irreducible k-points) and 5 s (147 irreducible k-points) on 4 vCPUs (AMD EPYC).", "Together these used 5.8 vCPU-minutes."]}}